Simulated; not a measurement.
{"formula": "TbDy(PO4)2", "space_group": "I-4m2", "property": "refractive index and optical absorption", "method": {"name": "r²SCAN by independent particles, moved to HSE06's gap, without excitons, local fields, phonons or spin–orbit coupling", "program": "our DFT code", "known_error": "We have no test with 4f electrons held in the core, and in our tests on 54 other crystals with direct gaps over 1.2 eV, it missed the refractive index measured below the gap by 3% on average."}, "notes": ["The 4f electrons of Tb and Dy are held in the core, so every transition from or to them is missing, and the real crystal can absorb light below these onsets.", "The onsets share the error of HSE06's gap. In our tests on 19 crystals other than halides to which it gave over 6 eV, HSE06 missed the measured gap, mostly an edge of absorption, by 0.65 eV on average, and was usually too narrow.", "The remaining notes are on the crystal's structure and ground state.", "Tb and Dy are calculated as trivalent, with their 4f electrons held in the core, so those moments and levels are left out. Their PAW files are pslibrary's, regenerated with an added f projector that was set by agreement with VASP.", "Tb's filled 4f level can really lie above the anions' bands, and narrow the gap greatly.", "The gap in r²SCAN is usually too narrow, unless a real 4f level lies inside it."], "values": {"refractive_index_at_long_wavelengths": 1.74, "electronic_permittivity": 3.01, "refractive_index_at_589_nm": 1.75, "refractive_index_at_589_nm_by_polarisation": {"across c": 1.72, "along c": 1.8}, "birefringence_at_long_wavelengths": 0.073, "birefringence_at_589_nm": 0.076, "abbe_number": 73, "onset_of_direct_absorption_at_1_per_μm_eV": 8.06, "onset_above_band_gap_eV": 0.13, "onset_of_direct_absorption_at_10_per_μm_eV": 8.26, "direct_absorption_at_589_nm_per_μm": 0, "efficiency_of_an_ideal_solar_cell_0.5_μm_thick_by_direct_absorption_percent": 0.0}, "structure": {"cell": {"a": 6.909, "c": 6.03}, "sites": [["Tb", "2a", 0, 0, 0], ["Dy", "2c", 0, 0.5, 0.25], ["P", "2b", 0, 0, 0.5], ["P", "2d", 0, 0.5, 0.75], ["O", "8i", 0.175, 0, 0.6586], ["O", "8i", 0.3258, 0, 0.0905]], "relaxed_in": "r²SCAN", "starting_structure": "a guess, made by putting other elements into another crystal's structure, and relaxing or resizing it with learned potentials"}, "ground_state": {"method": "r²SCAN", "program": "our DFT code", "energy_above_hull_meV_per_atom": 0, "magnetic_order_without_4f_moments": "none"}, "notes_on_the_results": {"notes": ["Every transition is moved up by 1.14 eV, which makes the least direct gap 7.99 eV, as in HSE06. The band gap in HSE06 is 7.93 eV, and without phonons nothing is absorbed between the two.", "The transition across r²SCAN's least direct gap, at Γ, is forbidden or nearly so: its Kane energy 2|p|²/m is under 0.01 eV. The first transition at that point whose mean Kane energy is 1 eV or more lies 0.63 eV higher.", "Some polarisation reaches 1 per μm at 8.05 eV, and at 8.21 eV all of them do, a spread of 0.16 eV. By axis, it is first reached at 8.05 eV across c and 8.21 eV along c.", "Up to 15 eV, the mean ε₂, smoothed by 0.1 eV, has peaks of 2.0 at 8.5 eV, 4.6 at 10.1 eV, 4.3 at 11.1 eV and 4.1 at 12.2 eV."]}, "run_times": {"this_property": ["Our DFT code, HSE06 single point with band energies (12 atoms, 32 k-points, bands at 2 k-points): 37 s on 16 vCPUs (Intel Xeon).", "Our DFT code, r²SCAN single point with independent-particle optics (12 atoms, 5×5×5 k-mesh, 88 bands, k·p interpolation between the k-points): 52 s on 4 vCPUs (Intel Xeon).", "Our DFT code, r²SCAN single point with independent-particle optics (12 atoms, 5×5×5 k-mesh, 1 k-point for the optics, 36 empty bands): 16 s on 4 vCPUs (Intel Xeon).", "Together these used 14 vCPU-minutes."]}}